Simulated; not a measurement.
{"formula": "Zr2Ni2Cu", "space_group": "Immm", "property": "optical response and colour of a metal", "method": {"name": "r²SCAN", "program": "dft", "known_error": "In our tests on 21 metals, its reflectance near 633 nm missed the measured one by 4 percentage points in the median, but by 19 to 28 in copper, TiN and AuAl₂, and in an earlier test by 38 in VN."}, "notes": ["The spectrum is that of independent particles, without local fields or spin–orbit coupling. The free electrons' damping isn't calculated, but taken as 0.1 eV. The transitions between bands are smeared by 0.1 eV, and their lifetimes, which would smooth peaks and dips, are left out.", "A reflectance is a flat surface's at normal incidence, and the colour is that of its mirror reflection in daylight. They and ε are means over polarisations. The film is free-standing and has that mean ε, and the sunlight is AM1.5G. The sphere is far smaller than the wavelength, and a value for a range is a mean over photon energy.", "r²SCAN puts the filled d bands of Cu too high, so any transitions from them begin too low, in a true metal by some tenths of an eV.", "The lowest plasmon is taken as the first energy at which ε₁ rises through zero with an ε₂ under 2, or under 5 if that zero is sharp. The strongest peak of energy loss can lie far higher. Over 8 eV ε₁ often grazes zero, so the plasmon can be many eV wide, and another zero could have counted. Its energy hasn't been tested against measurement."], "structure": {"cell": {"a": 4.028, "b": 5.099, "c": 7.516}, "sites": [["Zr", "4i", 0, 0, 0.2975], ["Ni", "4g", 0, 0.268, 0], ["Cu", "2b", 0, 0.5, 0.5]], "relaxed_in": "r²SCAN", "starting_structure": "a calculated one from the Alexandria database"}, "values": {"unscreened_plasma_energy_of_free_electrons_eV": 4.06, "least_unscreened_plasma_energy_over_polarisations_eV": 3.12, "polarisation_of_plasmon_and_onset": "along a", "lowest_plasmon_eV": 14.96, "interband_onset_eV": null, "reflectance_percent": {"450 nm": 55, "550 nm": 56, "633 nm": 57, "650 nm": 58}, "permittivity_at_633_nm": {"ε1": -2.9, "ε2": 23}, "interband_ε2": {"0.5 eV": 61, "0.75 eV": 48, "1 eV": 41, "1.25 eV": 33, "1.5 eV": 30, "2 eV": 22, "3 eV": 15, "5 eV": 8.8}, "plasmonic_quality_−ε1/ε2_at_633_nm": 0.13, "colour_CIELAB": {"L*": 79, "a*": 0, "b*": 0, "C*": 0}, "sunlight_absorbed_by_an_opaque_piece_percent": 39, "daylight_through_a_10_nm_film_percent": 21, "width_of_hyperbolic_range_eV": 0.0, "absorption_of_a_small_sphere_in_water_um2_per_um3": {"400 to 700 nm": 14, "700 to 1350 nm": 4.6}, "mean_interband_ε2_from_800_to_2500_nm": 41}, "ground_state": {"method": "r²SCAN", "program": "dft", "energy_above_hull_meV_per_atom": 40, "magnetic_order": "none"}, "notes_on_the_results": {"notes": ["The free electrons' plasma energy is 4.06 eV (5.3 along a, 3.1 along b and 3.5 along c). The plasmon is given for light polarised along a, where the crystal conducts best. That polarisation's ε₁ first rises through zero at 2.04 eV, but with an ε₂ of 16 that is too damped to count as a plasmon. The lowest zero that is sharp, or has little loss, is the plasmon at 14.96 eV.", "For light polarised along a, the ε₂ of the transitions between bands is already over 1 at 0.3 eV, the lowest energy that is looked at, so no onset is given. A clear window, in which it stays under 1 just above the plasmon, is looked for only where the plasmon lies under 5 eV.", "At 633 nm, by axis, ε is −1.6 + 16i along a, −5.9 + 31i along b and −1.1 + 21i along c. Depending on the polarisation, it reflects 52% along a, 64% along b and 56% along c, a contrast of 12 points.", "The absorption of a small sphere of it in water has no strong, clear peak between 0.5 and 5 eV, but rises to 67 μm² per μm³ by 5 eV. The sphere's plasmon needs ε₁ near −3.5 and a small ε₂.", "From 0.57 eV to 1.73 eV, ε₁ is negative for one polarisation and positive for another, and that is the widest of several such stretches. But to count as hyperbolic it has to be larger in size than ε₂ in both, and no such range is 0.05 eV wide. Within that stretch it comes nearest at 1.36 eV, where ε is −8.5 + 25i along a, 8.3 + 37i along b and −3.7 + 37i along c."]}, "run_times": {"this_property": ["r²SCAN single point with independent-particle optics (5 atoms, 756 k-points, 44 empty bands, k·p interpolation between the k-points): 33 min on 4 vCPUs (Intel Xeon)."]}}